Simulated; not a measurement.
{"material": "amorphous SiO₂/largely crystalline HfO₂ with an oxide layer of 50% Sc and 50% Ta, at 10.9×10¹⁴ cations/cm²", "family": "thinner and thicker dipole layers between amorphous silica and largely crystalline hafnia", "design": {"dopant": "Ta", "codopant": "Sc", "share": 50, "cations": 12}, "added_cations_1e14_per_cm2": {"Sc": 5.44, "Ta": 5.44}, "method": "Learned potentials made this structure. NEP89 quenched the two films, and PET-MAD relaxed them, and then, with every mass set to 25 u, melted the middle of the stack at 5000 K, held it at 3200 K for 4.5 ps, cooled it to 1400 K in 9 ps and then to 100 K, and relaxed it. r²SCAN at 500 eV (PAW, Γ point, dipole correction) then relaxed it for up to 12 steps, towards 0.12 eV/Å. Atoms tagged 0 stayed where the potentials put them, and those tagged 2 moved as one body. The undoped stacks' and crystalline oxides' values were calculated beforehand in the DFT code, with the same PAW files. A threshold shift is the vacuum step of a blank, which is the same stack with a layer of HfO₂, less this stack's. The blank's layer has as many cations as this one. What HSE06 adds to the blank is taken from a blank with eight. No cell was tested for whether bonds still join the silica to the hafnia.", "check_against_measurements": "At this dose the method failed its check. With La, Al and Y, mean shifts from the blank were 0.37 V off, where predicting no shift gives 0.29, though the three came out in the measured order. From the stack with no layer, which wasn't the check's zero, they were 0.20 V off. The measured values were interpolated or scaled from other doses, and the other elements and quantities are unchecked at this one. Measured with Sc alone, in other stacks: −0.05 V for a whole film of its oxide, with fixed charge taken out (Adachi et al., ECS Transactions 11(4), 157, 2007). Measured with Ta alone, in other stacks: about +0.1 V from a cap of unknown dose (Sato et al., VLSI Symposium 2008).", "limits": "There is no silicon channel, gate metal or fixed charge, and the layer was put at the interface by hand. The potentials have no explicit long-range electrostatics. PET-MAD's energies favour large dipoles more than r²SCAN's do, so it probably exaggerates differences between layers. The slab's free faces can set its gap. The melt's height is fixed by an assumed volume for each oxide, which the added thickness mostly repeats.", "note": "This is one small glass. Its step scatters from glass to glass by 0.6 to 1.2 V, depending on the layer, so only the mean of many is a prediction. A state's shares are as the DFT code divides it among the atoms, and another division would give other shares.", "zero_of_the_shifts": "The blank only adds HfO₂ to HfO₂, which should shift nothing, yet its vacuum step lies 0.41 ± 0.05 V from that of the stack with no layer, for an unknown cause. So the zero of these shifts is unsure by about that much, and those from the blank were mostly more negative than the measured ones. This layer's mean shift is negative from the blank and positive from the stack with no layer, so the calculation doesn't show which way it moves a threshold.", "threshold_shift_of_all_cells_V": {"mean": -0.111, "standard_error": 0.075, "cells": 128, "mean_from_the_stack_with_no_layer": 0.299}, "r2SCAN": {"vacuum_step_hafnia_less_silica_eV": -2.277, "slab_gap_eV": 3.572, "highest_filled_state_shares": {"O": 0.96, "Si": 0.03, "Hf": 0.0, "Sc": 0.01, "Ta": 0.0}, "lowest_empty_state_shares": {"O": 0.33, "Si": 0.0, "Hf": 0.07, "Sc": 0.09, "Ta": 0.5}, "threshold_shift_V": 0.483, "largest_force_left_eV_per_angstrom": 0.06, "dopants": {"Sc": {"effective_coordination_number": 4.96, "oxygen_bond_angstrom": 2.093, "share_of_its_oxygens_on_Si": 0.2, "share_of_its_oxygens_on_Hf": 0.36}, "Ta": {"effective_coordination_number": 4.84, "oxygen_bond_angstrom": 1.935, "share_of_its_oxygens_on_Si": 0.2, "share_of_its_oxygens_on_Hf": 0.28}}, "Si_O_Si_bridges": 43, "oxygens_on_one_Si": 10, "O_O_bonds": 0}, "structure_from_the_learned_potentials": {"cell_angstrom": [10.5, 10.5, 31.0], "elements": "O O O O O O O O O O Si O O Si O Si O Si Si Si O O Si O Si Si O O O O O O O O O Si Si Si Si O O O O Si Si Si Si O O O O O O Si O Si Si Si O Si Si O O O Si O O O O O O O O O Hf O O Hf O O O O Hf Hf O Hf Hf O O O O O O O Hf Hf Hf O O O Hf O O O O Hf O O O O O Hf Hf O O O O Hf O O O Hf Hf O O Hf Hf O O O Hf O Hf O O Hf Hf O Hf O Hf O O O O O Sc O O O O O Ta Sc O O O O O O Sc O O O Ta O Sc Ta O O Ta O Ta O O Sc O Ta Sc O", "tags": "111111010110011001101100110001111110100000001100101011010100010101000000212212122222111121121111122112211112221212222211212122112222211111212211111111111111111111111111111111111111", "positions_angstrom": [[1.933, 5.24, 11.996], [3.871, 6.554, 13.33], [9.381, 10.077, 11.015], [1.182, 0.55, 10.293], [9.948, 5.191, 11.194], [0.04, 4.501, 13.614], [4.453, 9.65, 6.935], [6.651, 6.435, 12.898], [8.537, 1.467, 6.486], [8.22, 7.023, 10.666], [3.527, 5.568, 12.127], [7.376, 3.233, 5.173], [0.946, 4.693, 7.175], [3.772, 2.647, 12.403], [5.744, 0.153, 10.819], [6.876, 3.673, 9.096], [5.668, 2.308, 6.698], [5.937, 0.478, 12.424], [1.593, 2.116, 10.471], [7.638, 4.477, 6.214], [7.582, 4.599, 10.18], [6.974, 2.111, 9.561], [7.037, 1.801, 5.958], [3.736, 7.984, 8.994], [9.837, 0.019, 15.148], [10.341, 10.288, 9.742], [4.227, 7.091, 6.587], [0.634, 2.072, 6.766], [2.06, 8.692, 7.068], [5.364, 9.926, 13.582], [4.277, 4.158, 12.426], [3.988, 5.979, 10.619], [7.53, 0.753, 12.64], [0.634, 2.904, 11.526], [7.585, 8.77, 12.404], [10.15, 5.696, 7.198], [7.042, 7.431, 11.714], [1.544, 3.213, 7.504], [5.978, 0.838, 9.345], [6.539, 0.26, 5.581], [0.088, 8.867, 8.9], [5.784, 6.479, 8.563], [7.687, 3.846, 7.712], [4.573, 2.698, 7.824], [4.488, 9.844, 14.968], [4.819, 7.052, 9.764], [0.469, 8.68, 7.318], [9.09, 5.178, 6.073], [9.552, 9.84, 13.697], [5.279, 3.87, 8.738], [5.034, 0.101, 16.312], [10.352, 9.984, 6.543], [3.118, 2.19, 10.998], [8.582, 10.017, 12.428], [9.738, 0.863, 8.673], [0.549, 4.434, 12.056], [5.798, 6.813, 6.956], [8.835, 5.643, 10.15], [4.536, 1.378, 8.78], [9.944, 0.983, 7.073], [3.575, 8.362, 7.405], [5.762, 7.843, 10.792], [6.461, 5.6, 6.127], [6.115, 3.709, 17.652], [6.073, 9.755, 6.798], [5.079, 1.796, 12.761], [9.519, 5.755, 8.692], [6.605, 8.215, 6.646], [3.15, 3.108, 7.163], [6.627, 10.364, 8.213], [1.504, 2.949, 9.092], [10.481, 7.232, 6.801], [4.69, 1.353, 24.01], [6.306, 0.942, 18.443], [1.188, 8.074, 25.399], [1.185, 9.328, 23.816], [9.936, 7.898, 21.812], [6.437, 5.49, 24.299], [2.49, 8.933, 17.654], [1.19, 6.603, 24.011], [6.436, 4.115, 25.769], [8.184, 9.33, 23.816], [9.937, 5.491, 24.299], [4.69, 2.822, 25.401], [3.353, 3.708, 18.062], [1.234, 3.916, 21.674], [9.9, 1.161, 20.383], [1.462, 2.472, 19.935], [8.187, 6.606, 24.009], [0.567, 8.065, 19.486], [4.693, 5.062, 20.104], [1.191, 4.077, 23.819], [8.228, 2.411, 19.995], [9.127, 6.091, 18.241], [3.022, 6.382, 20.32], [1.086, 9.093, 21.627], [3.065, 1.175, 20.513], [2.939, 1.675, 25.827], [2.937, 4.116, 25.777], [1.186, 5.395, 20.206], [8.274, 3.756, 21.719], [9.933, 1.676, 25.826], [2.94, 6.926, 25.827], [9.924, 5.214, 22.09], [6.546, 2.681, 21.968], [6.407, 6.449, 20.565], [2.714, 7.91, 21.621], [6.437, 9.366, 25.774], [8.188, 1.358, 24.001], [4.688, 6.605, 24.008], [4.769, 2.343, 20.289], [9.935, 0.24, 24.3], [4.724, 3.756, 21.746], [6.436, 6.924, 25.826], [9.938, 6.926, 25.825], [4.694, 9.329, 23.814], [4.685, 4.078, 23.818], [2.937, 0.24, 24.299], [2.955, 10.398, 22.16], [9.938, 10.472, 22.088], [1.187, 1.353, 24.016], [4.655, 8.978, 21.756], [4.689, 8.074, 25.399], [1.276, 10.446, 20.119], [2.938, 9.367, 25.768], [8.188, 2.824, 25.395], [6.482, 1.21, 20.487], [6.391, 5.188, 22.162], [8.188, 4.082, 23.813], [6.442, 1.673, 25.824], [8.187, 8.075, 25.4], [9.936, 4.118, 25.77], [6.44, 0.238, 24.298], [3.008, 5.216, 22.094], [9.943, 0.464, 18.459], [9.837, 6.482, 20.241], [8.141, 9.012, 21.715], [0.308, 9.507, 16.074], [1.188, 2.826, 25.403], [6.422, 10.43, 22.148], [2.938, 5.488, 24.304], [9.933, 9.367, 25.771], [10.07, 2.687, 21.77], [8.167, 10.384, 20.216], [3.659, 2.312, 15.887], [0.273, 1.292, 14.762], [4.863, 2.033, 17.407], [8.502, 0.358, 15.981], [3.271, 6.4, 18.284], [8.044, 7.615, 20.137], [9.175, 8.668, 17.725], [4.51, 5.726, 16.127], [2.17, 1.557, 15.071], [2.855, 7.222, 16.469], [6.317, 6.215, 18.434], [10.376, 3.395, 18.255], [3.458, 1.04, 18.491], [4.727, 10.248, 20.221], [4.737, 7.611, 20.22], [6.54, 8.855, 17.964], [4.62, 9.743, 18.152], [1.357, 3.486, 16.059], [2.546, 2.445, 13.461], [1.104, 6.34, 15.924], [4.774, 5.06, 17.846], [8.125, 5.024, 20.183], [5.514, 6.722, 14.476], [0.172, 4.794, 15.449], [2.967, 10.396, 14.673], [6.429, 7.904, 22.051], [1.613, 2.73, 17.956], [4.373, 8.277, 15.433], [0.594, 9.468, 17.966], [7.228, 7.021, 15.875], [1.44, 1.108, 17.094], [7.971, 10.413, 17.808], [2.914, 2.694, 21.958], [7.724, 7.38, 17.569], [8.51, 4.142, 18.149], [9.033, 4.47, 16.184]]}, "structure_after_r2SCAN": {"cell_angstrom": [10.5, 10.5, 31.0], "elements": "O O O O O O O O O O Si O O Si O Si O Si Si Si O O Si O Si Si O O O O O O O O O Si Si Si Si O O O O Si Si Si Si O O O O O O Si O Si Si Si O Si Si O O O Si O O O O O O O O O Hf O O Hf O O O O Hf Hf O Hf Hf O O O O O O O Hf Hf Hf O O O Hf O O O O Hf O O O O O Hf Hf O O O O Hf O O O Hf Hf O O Hf Hf O O O Hf O Hf O O Hf Hf O Hf O Hf O O O O O Sc O O O O O Ta Sc O O O O O O Sc O O O Ta O Sc Ta O O Ta O Ta O O Sc O Ta Sc O", "tags": "111111010110011001101100110001111110100000001100101011010100010101000000212212122222111121121111122112211112221212222211212122112222211111212211111111111111111111111111111111111111", "positions_angstrom": [[2.007, 5.149, 11.93], [3.886, 6.473, 13.353], [9.396, 10.066, 10.966], [1.231, 0.517, 10.248], [9.997, 5.124, 11.158], [0.132, 4.464, 13.57], [4.453, 9.65, 6.935], [6.686, 6.365, 12.77], [8.537, 1.467, 6.486], [8.294, 7.016, 10.638], [3.582, 5.529, 12.097], [7.376, 3.233, 5.173], [0.946, 4.693, 7.175], [3.872, 2.633, 12.321], [5.782, 0.117, 10.792], [6.876, 3.673, 9.096], [5.668, 2.308, 6.698], [6.015, 0.452, 12.371], [1.642, 2.078, 10.441], [7.638, 4.477, 6.214], [7.593, 4.591, 10.185], [6.967, 2.113, 9.571], [7.037, 1.801, 5.958], [3.736, 7.984, 8.994], [9.995, -0.025, 15.014], [10.367, 10.286, 9.714], [4.227, 7.091, 6.587], [0.634, 2.072, 6.766], [2.06, 8.692, 7.068], [5.455, 9.849, 13.466], [4.394, 4.137, 12.323], [4.027, 6.022, 10.626], [7.603, 0.715, 12.611], [0.685, 2.828, 11.525], [7.658, 8.715, 12.412], [10.15, 5.696, 7.198], [7.098, 7.424, 11.646], [1.544, 3.213, 7.504], [5.978, 0.838, 9.345], [6.539, 0.26, 5.581], [0.088, 8.867, 8.9], [5.784, 6.479, 8.563], [7.687, 3.846, 7.712], [4.573, 2.698, 7.824], [4.604, 9.771, 14.845], [4.844, 7.082, 9.754], [0.469, 8.68, 7.318], [9.09, 5.178, 6.073], [9.686, 9.782, 13.585], [5.279, 3.87, 8.738], [5.204, 0.041, 16.15], [10.352, 9.984, 6.543], [3.178, 2.158, 10.946], [8.641, 9.973, 12.382], [9.738, 0.863, 8.673], [0.61, 4.372, 12.006], [5.798, 6.813, 6.956], [8.864, 5.61, 10.145], [4.536, 1.378, 8.78], [9.944, 0.983, 7.073], [3.575, 8.362, 7.405], [5.819, 7.878, 10.753], [6.461, 5.6, 6.127], [6.308, 3.598, 17.485], [6.073, 9.755, 6.798], [5.159, 1.768, 12.726], [9.519, 5.755, 8.692], [6.605, 8.215, 6.646], [3.15, 3.108, 7.163], [6.627, 10.364, 8.213], [1.504, 2.949, 9.092], [10.481, 7.232, 6.801], [4.922, 1.208, 23.809], [6.507, 0.832, 18.269], [1.42, 7.93, 25.198], [1.417, 9.183, 23.615], [10.163, 7.776, 21.624], [6.669, 5.345, 24.098], [2.675, 8.848, 17.464], [1.422, 6.458, 23.811], [6.668, 3.97, 25.568], [8.416, 9.185, 23.616], [10.17, 5.347, 24.098], [4.922, 2.678, 25.2], [3.551, 3.648, 17.959], [1.457, 3.794, 21.47], [10.131, 1.06, 20.194], [1.661, 2.347, 19.759], [8.419, 6.461, 23.808], [0.796, 7.953, 19.311], [4.933, 4.954, 19.914], [1.423, 3.932, 23.618], [8.444, 2.299, 19.808], [9.351, 6.0, 18.062], [3.252, 6.27, 20.137], [1.304, 8.968, 21.412], [3.287, 1.062, 20.318], [3.172, 1.53, 25.626], [3.169, 3.971, 25.577], [1.423, 5.276, 20.014], [8.496, 3.641, 21.519], [10.165, 1.532, 25.626], [3.172, 6.782, 25.626], [10.152, 5.09, 21.894], [6.774, 2.557, 21.786], [6.65, 6.336, 20.377], [2.939, 7.8, 21.421], [6.669, 9.222, 25.574], [8.42, 1.213, 23.8], [4.92, 6.46, 23.807], [4.995, 2.225, 20.111], [10.167, 0.096, 24.099], [4.951, 3.639, 21.546], [6.668, 6.779, 25.625], [10.17, 6.781, 25.624], [4.926, 9.184, 23.613], [4.917, 3.933, 23.617], [3.169, 0.096, 24.098], [3.181, 10.28, 21.962], [10.178, 10.353, 21.891], [1.419, 1.208, 23.815], [4.884, 8.858, 21.554], [4.921, 7.929, 25.198], [1.499, 10.325, 19.902], [3.17, 9.222, 25.567], [8.42, 2.68, 25.194], [6.7, 1.093, 20.309], [6.624, 5.064, 21.97], [8.42, 3.937, 23.612], [6.674, 1.528, 25.623], [8.419, 7.93, 25.199], [10.168, 3.973, 25.57], [6.672, 0.093, 24.098], [3.243, 5.096, 21.904], [10.134, 0.38, 18.28], [10.084, 6.376, 20.022], [8.374, 8.886, 21.511], [0.499, 9.469, 15.891], [1.42, 2.681, 25.202], [6.64, 10.302, 21.957], [3.171, 5.343, 24.103], [10.165, 9.223, 25.571], [10.293, 2.574, 21.582], [8.388, 10.274, 20.032], [3.75, 2.238, 15.819], [0.392, 1.275, 14.634], [5.083, 1.925, 17.221], [8.664, 0.302, 15.85], [3.499, 6.336, 18.116], [8.278, 7.51, 19.938], [9.401, 8.578, 17.545], [4.688, 5.613, 15.981], [2.292, 1.486, 14.942], [3.013, 7.101, 16.299], [6.553, 6.105, 18.249], [10.592, 3.349, 18.118], [3.681, 0.938, 18.315], [4.951, 10.127, 20.027], [4.971, 7.487, 20.046], [6.747, 8.751, 17.79], [4.823, 9.631, 17.962], [1.504, 3.419, 15.923], [2.661, 2.462, 13.395], [1.212, 6.272, 15.874], [4.993, 4.962, 17.695], [8.341, 4.918, 19.997], [5.629, 6.65, 14.365], [0.276, 4.732, 15.388], [3.092, 10.329, 14.542], [6.668, 7.782, 21.861], [1.834, 2.663, 17.779], [4.528, 8.216, 15.346], [0.801, 9.397, 17.778], [7.426, 6.945, 15.698], [1.613, 1.019, 16.962], [8.176, 10.315, 17.665], [3.139, 2.581, 21.761], [7.944, 7.289, 17.384], [8.691, 4.022, 18.007], [9.119, 4.347, 16.062]]}, "run_times": ["melt and quench of 2 cells with the learned potential PET-MAD, 64 runs (180 atoms): 2,666 to 7,675 s each on 4 vCPUs (AMD EPYC, Intel Xeon).", "r²SCAN relaxation, 128 runs (180 atoms): 144 to 955 s each on 16 vCPUs (AMD EPYC, Intel Xeon).", "HSE06 single point, 4 runs (180 atoms): 532 to 933 s each on 16 vCPUs (AMD EPYC)."]}